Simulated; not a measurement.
{"formula": "Mg2Ir3Ga2", "space_group": "R-3m", "property": "orbital make-up of the electronic states", "method": {"name": "r²SCAN, with Löwdin's projections of the states", "program": "our DFT code", "known_error": "In our tests on 61 crystals, our DFT code and VASP agreed within 0.05 eV on a centre and 1 point on a share nine times in ten, but another choice of orbitals often changes a share by 10 to 60% of itself, and typically moves a centre by 0.1 eV, or by 0.3 for an early metal's d and 0.7 for a metal's p."}, "notes": ["Our DFT code projects the states on free atoms' orbitals, made orthogonal by Löwdin's method, and our own script averages over energy, so counts and shares are approximate.", "A shell's centre is the mean energy of the middle 80% of its filled states, over all its element's atoms, and its marks are the means around their 10% and 90% points. Its count includes its share of the bonds, so a formally empty shell has one too.", "Energies are from the Fermi level, and states are counted down to −12 eV, or −17 for Ga 4s and Ga 4p. A shell may have gaps between its marks, so its centre is a mean and needn't be a level. Weight in a distant band can pull a mark far out, and the centre too.", "Densities of states are of both spins, and are converged to about 5%, except beside narrow peaks and in dips. Those at the Fermi level are averaged over about 0.1 eV, so beside a steep edge they take in its tail.", "The rest of the states lies in shells that aren't named, such as most elements' outer s, or in no orbital, as between the atoms. Most metals' empty p shells aren't projected on, so their neighbours' counts and shares take in part of that weight.", "These states are calculated without spin–orbit coupling, which would split Ir 5d."], "values": {"filled_shells": {"Ir 5d": {"electrons_per_atom": 8.3, "centre_eV": -2.41, "lower_mark_eV": -4.8, "upper_mark_eV": -0.6}, "Ga 4s": {"electrons_per_atom": 1.2, "centre_eV": -7.08, "lower_mark_eV": -9.3, "upper_mark_eV": -2.6}, "Ga 4p": {"electrons_per_atom": 2.4, "centre_eV": -3.72, "lower_mark_eV": -6.9, "upper_mark_eV": -0.8}}, "states_at_the_fermi_level_per_eV_per_atom": 0.42, "mean_states_per_eV_per_atom_in_ranges_from_the_fermi_level": {"−1.5 to 0 eV": 0.88, "−0.3 to 0 eV": 0.48, "0 to 0.3 eV": 0.36, "0 to 1.5 eV": 0.3}, "shares_at_the_fermi_level_percent": {"Ir 5d": 57, "Ga 4p": 20, "Ga 4s": 3, "the rest": 20}, "states_at_the_fermi_level_per_eV_per_atom_of_its_element": {"Ir 5d": 0.56, "Ga 4s": 0.047, "Ga 4p": 0.29}}, "structure": {"cell": {"a": 4.322, "c": 20.533}, "sites": [["Mg", "6c", 0, 0, 0.1306], ["Ir", "3a", 0, 0, 0], ["Ir", "6c", 0, 0, 0.263], ["Ga", "6c", 0, 0, 0.3904]], "relaxed_in": "r²SCAN", "starting_structure": "a calculated one from the Alexandria database"}, "ground_state": {"method": "r²SCAN", "program": "our DFT code", "energy_above_hull_meV_per_atom": 98, "magnetic_order": "none"}, "notes_on_the_results": {"notes": ["Within 1.5 eV of the Fermi level the density of states, per eV and atom and averaged over about 0.1 eV, is highest (1.26) at −0.65 eV. It stays above half of that from −2.23 to −0.33 eV, which reaches beyond those 1.5 eV. Within 1.5 eV of the Fermi level it is lowest (0.17) at the upper end of that range."]}, "run_times": {"this_property": ["Our DFT code, r²SCAN single point with density of states (7 atoms, 10×10×10 k-mesh, 18×18×18 k-mesh for the density of states): 20 s on 16 vCPUs (AMD EPYC)."]}}